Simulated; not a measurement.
{"formula": "Al2VF9", "space_group": "P-3m1", "property": "magnetic ordering temperature, exchange couplings and magnons", "method": {"name": "r²SCAN+U (U = 1 eV on V) fit to collinear orders' energies, with a classical Monte Carlo", "program": "The DFT code and UppASD 6.0.2", "known_error": "On oxides and fluorides with a U it was mostly too low, and came within a quarter of the measured ordering temperature for 7 of 9 in our first test but only 1 of 11 in a second, where it gave 0.1 to 2 times the measured one, and it was far too high for a ferromagnetic iodide."}, "notes": ["These values belong to the calculated collinear order, which may well not be the real one, and another order would have others.", "The couplings are from the energies of collinear orders, with the relaxed crystal held. 6 runs were made, in cells of up to 24 atoms. The k-meshes have 36 points.", "The remaining notes are on the crystal's structure and ground state.", "In our tests on five chlorides and bromides, the gap in r²SCAN with a U was up to 1.5 eV too narrow. We have tested no fluoride, whose gap may be several eV too narrow.", "r²SCAN+U can choose the wrong magnetic order, or give one to a crystal that really has none."], "caution": "The crystal's structure or ground state is in some doubt; see the notes after the results.", "values": {"curie_temperature_K": null}, "structure": {"cell": {"a": 5.207, "c": 6.418}, "sites": [["Al", "2d", "1/3", "2/3", 0.3427], ["V", "1a", 0, 0, 0], ["F", "3f", 0.5, 0, 0.5], ["F", "6i", 0.1723, 0.8277, 0.178]], "relaxed_in": "r²SCAN+U (U = 1 eV on V)", "starting_structure": "a calculated one, made by putting other elements into a structure from the Materials Project or the Crystallography Open Database and relaxing it with the learned potential PET-OMat"}, "ground_state": {"method": "r²SCAN+U", "program": "dft", "energy_above_hull_meV_per_atom": 22, "magnetic_order": "ferromagnetic", "kind_of_order_is_decided_in_this_method": false}, "notes_on_the_results": {"notes": ["They are fitted to E = −Σ J e·e over pairs of unit vectors, so a positive J favours parallel spins. There are 3 couplings, out to 8.3 Å, which take in those of longer bonds. They have as many terms as there are energies, so nothing tests the fit. The spins are V 2.0 μB, by the orders' net moments.", "No coupling reaches 0.01 meV, so its spins are as good as free, and there are no values.", "The remaining notes are on the crystal's structure and ground state.", "The magnetic order is undecided, since the lowest states are too close to rank with confidence.", "The gap depends on the order: in r²SCAN+U and on the same k-points, another state, with opposed spins and no net moment, has a gap that is 0.10 eV wider."]}, "run_times": {"this_property": ["r²SCAN+U single point, 4 runs (24 atoms, 36 k-points, spin-polarised): 11 to 14 s each on 16 vCPUs (AMD EPYC), summing to 50 s.", "r²SCAN+U single point, 2 runs (24 atoms, 36 k-points, spin-polarised): 20 to 24 s each on 4 vCPUs (AMD EPYC).", "Together these used 16 vCPU-minutes."]}}